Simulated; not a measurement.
{"formula": "CuInP2Se6", "space_group": "P-31c", "property": "Seebeck coefficient against doping and temperature", "of": {"carriers": "electrons"}, "method": {"name": "Boltzmann equation at a constant relaxation time, on r²SCAN's bands with spin–orbit coupling and without rVV10", "program": "The DFT code and BoltzTraP2 26.3.1", "known_error": "In our tests on 18 doped crystals with gaps under 1 eV in r²SCAN, it missed 76 measured coefficients by 24 μV/K in the median, and nine in ten by under 100. Our checks add no k-points between the lines that a note describes, so a value can occasionally be off by several times what they show, above all where many bands cross near an edge, as in a supercell."}, "notes": ["The undoped values hang on the gap, and the coefficient above all on the assumption that electrons and holes have the same relaxation time. At 300 K they hold only for a perfect crystal, since a real one's defects can outnumber so few carriers.", "Each mass is that of one parabolic band with as many electrons and the same conductivity or Seebeck coefficient. Those are of the electrons alone, and count the undoped crystal's own among them.", "The values without an axis are for grains of all orientations side by side.", "While one sign of carrier conducts, the coefficient depends on how the relaxation time changes with energy, and not on its length. The second set of values has scattering in proportion to the density of states, which in doped crystals missed measurements by more, nearly always falling short, and sometimes had the wrong sign.", "Doping only moves the Fermi level in the static crystal's bands, which is crude at 10²¹ per cm³. Phonon drag and polarons are left out, and whether the crystal can be so doped or so heated isn't calculated.", "The remaining notes are on the crystal's structure and ground state.", "A real form can lie above another if it is made at high pressure or temperature. DFT can also misrank two forms, as r²SCAN puts rutile above anatase, and hcp Co above bcc.", "r²SCAN+rVV10 puts Cu's and Ag's filled d levels too high, so such a compound's gap is typically 0.6 to 1.1 eV too narrow, and can close."], "caution": "Some of these results are doubtful; see the notes after them.", "values": {"net_doping_per_cm3": [1e+18, 1e+19, 1e+20, 1e+21], "seebeck_coefficient_microvolt_per_K": {"300 K": [-292, -121, -57, null], "600 K": [-368, -210, -107, null], "900 K": [-293, -266, -154, null]}, "seebeck_coefficient_with_scattering_by_density_of_states_microvolt_per_K": {"300 K": [-244, -81, 28, null], "600 K": [-311, -140, 4, null], "900 K": [-227, -173, -30, null]}, "seebeck_coefficient_by_axis_microvolt_per_K": {"a": {"300 K": [-292, -121, -56, null], "600 K": [-370, -210, -107, null], "900 K": [-300, -268, -156, null]}, "c": {"300 K": [-292, -121, -61, null], "600 K": [-358, -211, -109, null], "900 K": [-265, -257, -148, null]}}, "conductivity_over_relaxation_time_1e18_per_ohm_m_s": {"300 K": [0.14, 1.3, 9.6, null], "600 K": [0.15, 1.2, 9.0, null], "900 K": [0.68, 1.3, 8.1, null]}, "conductivity_over_relaxation_time_by_axis_1e18_per_ohm_m_s": {"a": {"300 K": [0.16, 1.6, 12, null], "600 K": [0.18, 1.4, 11, null], "900 K": [0.81, 1.5, 9.7, null]}, "c": {"300 K": [0.08, 0.76, 5.7, null], "600 K": [0.089, 0.7, 5.4, null], "900 K": [0.41, 0.75, 4.8, null]}}, "undoped_seebeck_coefficient_microvolt_per_K": {"300 K": -759, "600 K": -394, "900 K": -294}, "undoped_seebeck_coefficient_with_scattering_by_density_of_states_microvolt_per_K": {"300 K": -848, "600 K": -384, "900 K": -234}, "undoped_seebeck_coefficient_by_axis_microvolt_per_K": {"a": {"300 K": -797, "600 K": -408, "900 K": -302}, "c": {"300 K": -615, "600 K": -342, "900 K": -261}}, "undoped_conductivity_over_relaxation_time_1e18_per_ohm_m_s": {"300 K": 0.00012, "600 K": 0.067, "900 K": 0.63}, "undoped_conductivity_over_relaxation_time_by_axis_1e18_per_ohm_m_s": {"a": {"300 K": 0.00015, "600 K": 0.079, "900 K": 0.75}, "c": {"300 K": 7.8e-05, "600 K": 0.041, "900 K": 0.38}}, "undoped_carriers_of_each_sign_per_cm3": {"300 K": 840000000000000.0, "600 K": 5.1e+17, "900 K": 5.9e+18}, "fermi_level_above_the_conduction_band_bottom_eV": {"300 K": [-0.02, 0.07, 0.28, null], "600 K": [-0.09, 0.04, 0.25, null], "900 K": [-0.07, -0.01, 0.21, null]}, "conductivity_mass_in_electron_masses": {"300 K": [0.21, 0.22, 0.29, null], "600 K": [0.23, 0.24, 0.31, null], "900 K": [0.27, 0.28, 0.35, null]}, "seebeck_mass_in_electron_masses": {"300 K": [0.21, 0.21, 0.42, null], "600 K": [0.23, 0.24, 0.42, null], "900 K": [0.31, 0.32, 0.46, null]}, "highest_power_factor_over_relaxation_time_1e10_W_per_m_K2_s": {"300 K": 4.1, "600 K": 13, "900 K": 23}, "doping_at_that_power_factor_per_cm3": {"300 K": 2e+20, "600 K": 3e+20, "900 K": 3e+20}, "seebeck_coefficient_at_that_power_factor_microvolt_per_K": {"300 K": -49, "600 K": -83, "900 K": -110}, "with_a_coefficient_of_at_least_100_microvolt_per_K": {"highest_power_factor_over_relaxation_time_1e10_W_per_m_K2_s": {"300 K": 1.9, "600 K": 12}, "doping_at_that_power_factor_per_cm3": {"300 K": 8e+18, "600 K": 1e+20}, "seebeck_coefficient_at_that_power_factor_microvolt_per_K": {"300 K": -133, "600 K": -101}}, "gap_of_these_bands_eV": 0.53}, "structure": {"cell": {"a": 6.369, "c": 13.322}, "sites": [["Cu", "2c", "1/3", "2/3", 0.25], ["In", "2a", 0, 0, 0.25], ["P", "4f", "1/3", "2/3", 0.6657], ["Se", "12i", 0.0064, 0.3474, 0.1225]], "relaxed_in": "r²SCAN+rVV10", "starting_structure": "a calculated one from the Materials Project"}, "ground_state": {"method": "r²SCAN+rVV10", "program": "dft", "energy_above_hull_meV_per_atom": 13, "magnetic_order": "none"}, "notes_on_the_results": {"notes": ["The undoped crystal's own electrons and holes change the coefficient by 10 μV/K or more up to 10¹⁸ per cm³ at 600 K and up to 10¹⁹ at 900 K, and the second set's often at heavier doping and lower temperature too. Those values hang on the gap, and on giving electrons and holes the same relaxation time. r²SCAN usually makes a gap too narrow.", "The bands have a gap of 0.53 eV, against a gap of 0.55 eV without spin–orbit coupling.", "The sums count the calculated bands' states within 1.2 eV of the band edges, with BoltzTraP2's limit on the Fermi function's argument (fd._FD_XMAX) set to 60. For the second set, our script finds the mean squared velocity at each energy in bins of 0.005 meV, on up to eight randomly shifted k-meshes.", "BoltzTraP2 interpolated the bands from 126 k-points that symmetry leaves distinct, and misses further points near the edges by about 1 meV. The crystal's lattice planes lie up to 13.3 Å apart, so each k-point near a band edge was put on a line of 12 across the zone, at right angles to those planes. As a check, the sums were repeated with lines of half as many, and with a Fourier series that is smoother from one line to the next, each time with other random shifts. That changes the given tables of Seebeck coefficients and conductivities by 2% or less, with a coefficient's size taken as at least 86 μV/K and at most 500.", "A null Seebeck coefficient at one doping is where the Fermi level would lie over 0.5 eV beyond the gap, which wasn't calculated.", "The highest power factor is sought among the dopings of 10¹⁷ to 10²¹ per cm³ that give the coefficient the carriers' own sign, and leave the Fermi level within 0.5 eV of the gap. At 300 and 600 K its coefficient is under 100 μV/K in size, so the carriers' own conduction of heat would leave a poor thermoelectric.", "The remaining notes are on the crystal's structure and ground state.", "The crystal lies 13 meV per atom above another structure of this formula, one from our own calculations in space group P31c."]}, "run_times": {"this_property": ["r²SCAN single point, 2 runs (20 atoms): 15 s (32 k-points) and 24 s (108 k-points) on 4 vCPUs (AMD EPYC).", "r²SCAN single point with band energies, 3 runs (20 atoms, 75 k-points): from 6 s (bands at 12 k-points) to 17 s (bands at 53 k-points) on 16 vCPUs (AMD EPYC), summing to 37 s.", "r²SCAN+SOC single point with band energies, 3 runs (20 atoms, 48 k-points): from 20 s (bands at 6 k-points) to 67 s (bands at 65 k-points) on 16 vCPUs (AMD EPYC), summing to 1.9 min.", "r²SCAN+SOC single point with band energies (20 atoms, 48 k-points, bands at 76 k-points): 2.5 min on 16 vCPUs (Intel Xeon).", "BoltzTraP2, band interpolation and Boltzmann transport, 3 runs (20 atoms, 12 bands): from 9 s to 11 s (both of those: 126 irreducible k-points) on 4 vCPUs (AMD EPYC), summing to 31 s.", "Together these used 86 vCPU-minutes."]}}